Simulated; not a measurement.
{"formula": "Sn3(PO4)F3", "space_group": "R3", "property": "relaxed structure and formation energy", "method": {"name": "r²SCAN", "program": "dft", "known_error": "On oxides and halides in our tests, it missed measured formation enthalpies by 0.07 eV per atom and volumes by 1% on average. Its competing phases and elements may have used any of our builds. Put on one zero, their energies agreed within 0.13 meV per atom in nine of ten, but about one magnetic run in fifty ended in another state."}, "notes": ["The values with spin–orbit coupling rest on a further run, with no atom moved. All the others leave it out.", "The hull is built from a list of measured and predicted phases of these elements, in the same method. Most of those were relaxed by a learned potential and then loosely by DFT, which in a few left the potential's cell as it was.", "A label such as O1 counts that element's sites, in the structure's order.", "Our list of phases has no other structure of this formula, so none was compared.", "The gap in r²SCAN is typically 20 to 30% too narrow, by our tests."], "values": {"formation_energy_eV_per_atom": -2.17, "energy_above_hull_meV_per_atom": 0, "cohesive_energy_eV_per_atom": 4.64, "band_gap_eV": 4.28, "gap_is_direct": false, "least_direct_gap_eV": 4.33, "density_g_per_cm3": 4.41, "volume_Å3_per_atom": 17.41, "magnetic_order": "none", "formation_energy_with_spin_orbit_eV_per_atom": -2.161, "band_gap_with_spin_orbit_eV": 4.24, "least_direct_gap_with_spin_orbit_eV": 4.28, "dimensions_of_bonding": 3, "is_polar": true, "nearest_neighbours_Å": {"P–O": 1.54, "Sn–F": 2.08}, "neighbours": {"Sn": "2 F at 2.08 and 2.25 Å and 2 O at 2.11 and 2.58 Å [SnF₂O₂, all to one side, with angles of 78 to 151°; 1 more O at 2.97 Å]", "P": "4 O (3 at 1.54 and 1 at 1.56 Å)", "O1": "1 P at 1.56 Å and 3 Sn at 2.58 Å", "O2": "1 P at 1.54 Å and 1 Sn at 2.11 Å (P–O–Sn 135°)", "F": "2 Sn at 2.08 and 2.25 Å (149° apart)"}, "lowest_mixture_of_other_formulas": [{"formula": "Sn3(PO4)2", "space_group": "P2_1/c", "share_of_atoms": 0.591, "formation_energy_eV_per_atom": -1.993, "structure_is_from": "the Materials Project"}, {"formula": "SnF2", "space_group": "Pbcn", "share_of_atoms": 0.409, "formation_energy_eV_per_atom": -2.406, "structure_is_from": "our own calculations"}], "energy_above_that_mixture_meV_per_atom": -7}, "measured": ["Measured at an unlisted temperature: a = 11.870 Å and c = 4.690 Å (Berndt, Journal of Dental Research, 1972; COD 1535209). The relaxed volume is 0.4% larger. In the measured cell, the relaxed fractional coordinates put every atom within 0.20 Å of its measured place.", "The measured optical gap is 4.31 eV, at room temperature, by diffuse reflectance, on a powder, taken here to be of the form with space group R3 (Hu et al., Inorganic Chemistry Frontiers, 2024).", "Measured: volume 17.34 Å³/atom (diffraction)."], "structure": {"cell": {"a": 11.956, "c": 4.64}, "sites": [["Sn", "9b", 0.0962, 0.5487, 0], ["P", "3a", 0, 0, 0.8362], ["O", "3a", 0, 0, 0.5008], ["O", "9b", 0.0554, 0.1405, 0.9357], ["F", "9b", 0.1316, 0.3967, 0.0546]], "relaxed_in": "r²SCAN", "before_relaxation": {"source": "a calculated one from the Open Quantum Materials Database", "space_group": "P1", "cell": {"a": 4.493, "b": 6.577, "c": 6.629, "alpha": 115.08, "beta": 102.49, "gamma": 103.29}, "sites": [["Sn", "1a", 0, 0, 0], ["Sn", "1a", 0.0395, 0.4309, 0.679], ["Sn", "1a", 0.3947, 0.7489, 0.4269], ["P", "1a", 0.6652, 0.3907, 0.0294], ["O", "1a", 0.0131, 0.3903, 0.027], ["O", "1a", 0.4704, 0.1397, 0.9812], ["O", "1a", 0.5214, 0.4397, 0.8293], ["O", "1a", 0.7215, 0.593, 0.2786], ["F", "1a", 0.207, 0.2748, 0.3644], ["F", "1a", 0.3326, 0.8582, 0.168], ["F", "1a", 0.8767, 0.059, 0.5687]]}}, "notes_on_the_results": {"notes": ["DFT reaches this structure both by itself and after a learned potential has taken the relaxation's first steps. No distortion of lower symmetry was looked for, except any that an order of spins or orbitals brings, so the crystal may be unstable against one.", "The crystal's relaxation began in space group P1 with 11 atoms in the primitive cell, and ended within 0.03 Å of the higher symmetry of space group R3.", "Through its 2 O and 2 F, Sn shares corners with 4 Sn (Sn–F/O–Sn 111 to 149°) and 2 P. Through its 4 O, P shares corners with 6 Sn.", "The formation energy is relative to grey Sn, black P (measured enthalpies usually start from red P or else from white P, which lies higher), O₂ molecules and F₂ molecules.", "The SnF₂ in the mixture lies 4 meV per atom below a measured form, which is in space group C2/c (COD 1523455).", "The relaxed crystal is itself among the listed phases, one from the Materials Project, and the Materials Project or the COD lists a sample in its space group.", "No moments survive from a start with parallel spins.", "The band gap is indirect, from a point near k = (0, 0.06, 0.11) to the zone-boundary point k = (0.5, 0.5, 0). The least direct gap lies at a point near k = (0.3, 0.67, 0.47). Here k is in the reciprocal axes of the conventional cell."]}, "run_times": {"relaxation_and_ground_state": ["The learned potential PET-MAD, first guess at the structure, which DFT may not use (11 atoms): 16 s on 4 vCPUs (AMD EPYC).", "r²SCAN single point, 3 runs (11 atoms): from 9 s (45 k-points) to 22 s (80 k-points, spin-polarised) on 4 vCPUs (AMD EPYC), summing to 48 s.", "r²SCAN relaxation, 4 runs (11 atoms): from 7 s (45 k-points, 2 steps) to 13 s (200 k-points, 2 steps) on 16 vCPUs (AMD EPYC), summing to 44 s.", "r²SCAN single point with band energies, 2 runs (11 atoms, 54 k-points): 8 s (bands at 93 k-points) and 11 s (bands at 202 k-points) on 16 vCPUs (AMD EPYC).", "r²SCAN single point with band energies (11 atoms, 54 k-points, bands at 17 k-points): 11 s on 4 vCPUs (AMD EPYC).", "r²SCAN+SOC single point with band energies (11 atoms, 45 k-points, bands at 14 k-points): 10 s on 16 vCPUs (AMD EPYC).", "Together these used 24 vCPU-minutes."]}}